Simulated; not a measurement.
{"formula": "KMgTiBr6", "space_group": "Cc", "property": "magnetic ordering temperature, exchange couplings and magnons", "method": {"name": "r²SCAN+U+rVV10 (U = 1.4 eV on Ti) fit to collinear orders' energies, with a classical Monte Carlo", "program": "The DFT code and UppASD 6.0.2", "known_error": "On oxides and fluorides with a U it was mostly too low, and came within a quarter of the measured ordering temperature for 7 of 9 in our first test but only 1 of 11 in a second, where it gave 0.1 to 2 times the measured one, and it was far too high for a ferromagnetic iodide."}, "notes": ["These values belong to the calculated collinear order, which may well not be the real one, and another order would have others.", "The couplings are from the energies of collinear orders, with the relaxed crystal held. 14 runs were made, in cells of up to 36 atoms. The k-meshes have 8 to 16 points.", "The model leaves out anisotropy, which can hold a collinear order against a small gain.", "The Curie–Weiss temperature is much rougher than an ordering temperature, and can have the wrong sign where couplings compete.", "A coupling's neighbours are the number of such pairs that an atom of its first site has, on average.", "With the same couplings, quantum spins S would have mean-field and Curie–Weiss temperatures (S + 1)/S times as large as these classical ones.", "With a U the couplings and magnons may still be too strong. Classical spins order too low, which can hide that in the temperature.", "The remaining notes are on the crystal's structure and ground state.", "The crystal's structure is within 0.1 Å of space group P-31c.", "In our tests on five chlorides and bromides, the gap in r²SCAN with a U was up to 1.5 eV too narrow.", "r²SCAN+U+rVV10 can choose the wrong magnetic order, or give one to a crystal that really has none.", "A U can give moments to a compound with one d electron that really has none, as it does the metal SrVO₃, and VO₂, whose ions really pair.", "With a U, an order of the d orbitals can distort a crystal far more than it really does."], "caution": "Some of these results are doubtful; see the notes after them.", "structure": {"cell": {"a": 6.811, "b": 11.814, "c": 13.973, "beta": 90.1}, "sites": [["K", "4a", 0, 0.0006, 0], ["Mg", "4a", 0.0048, 0.3351, 0.75], ["Ti", "4a", 0.0006, 0.3329, 0.25], ["Br", "4a", 0.1285, 0.4969, 0.1406], ["Br", "4a", 0.1813, 0.1861, 0.1433], ["Br", "4a", 0.1918, 0.183, 0.6426], ["Br", "4a", 0.3122, 0.3157, 0.3569], ["Br", "4a", 0.3192, 0.3129, 0.8594], ["Br", "4a", 0.3703, 0.005, 0.8571]], "relaxed_in": "r²SCAN+U+rVV10 (U = 1.4 eV on Ti)", "starting_structure": "a calculated one from the Alexandria database"}, "values": {"curie_temperature_K": null, "mean_field_temperature_K": null, "curie_weiss_temperature_K": 0.4, "model_keeps_the_order": false, "magnon_bandwidth_meV": null, "mean_spins_with_what_they_induce_μB": {"Ti": 1.0}, "chief_couplings": [{"pair": "Ti–Ti", "distance_Å": 6.82, "neighbours": 2, "J_meV": -0.12}, {"pair": "Ti–Ti", "distance_Å": 6.82, "neighbours": 4, "J_meV": 0.06}, {"pair": "Ti–Ti", "distance_Å": 8.02, "neighbours": 2, "J_meV": 0.03}, {"pair": "Ti–Ti", "distance_Å": 8.02, "neighbours": 2, "J_meV": 0.02}, {"pair": "Ti–Ti", "distance_Å": 8.02, "neighbours": 2, "J_meV": 0.01}]}, "ground_state": {"method": "r²SCAN+U+rVV10", "program": "dft", "energy_above_hull_meV_per_atom": 21, "magnetic_order": "ferromagnetic", "kind_of_order_is_decided_in_this_method": false}, "notes_on_the_results": {"notes": ["They are fitted to E = −Σ J e·e over pairs of unit vectors, so a positive J favours parallel spins. There are 6 couplings, out to 8.0 Å, which take in those of longer bonds. The fit misses the energies by 0.00 meV per spin, where those energies span 0.24 meV per spin. One of the orders lies 0.07 meV per spin below the calculated order.", "All of one atom's couplings add up to: Ti +0.10 meV.", "Cooled in UppASD, the model ends in a spiral or canted state, 0.09 meV per spin below this order. That gain is 62.5% of the cooled state's energy. In that state the Ti–Ti pairs at 6.82 Å that are parallel in this order have a mean cosine of −0.13, and the Ti–Ti pairs at 8.02 Å that are parallel in this order have a mean cosine of +0.11.", "In a classical Monte Carlo (UppASD) the cooled state orders at 0.30 K, against 1.1 K in mean field. Since that state isn't the collinear order that was calculated, neither of its temperatures is given as a value.", "The remaining notes are on the crystal's structure and ground state.", "The crystal's relaxation began in space group P-31c with 18 atoms in the primitive cell, and didn't keep that symmetry.", "The magnetic order is undecided, since the lowest states are too close to rank with confidence."]}, "run_times": {"this_property": ["r²SCAN+U+rVV10 single point, 14 runs (spin-polarised): from 14 s (18 atoms, 16 k-points) to 55 s (36 atoms, 8 k-points) on 16 vCPUs, summing to 8.0 min.", "UppASD, classical Heisenberg Monte Carlo temperature scan with the model's ground state (2 spins and 12 couplings per cell, supercells of some thousands of spins): 29 s on 16 vCPUs (AMD EPYC).", "Together these used 2.3 vCPU-hours."]}}